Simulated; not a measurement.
{"kind": "the pinning of a ferroelectric domain wall by a point defect", "material": "LiNbO₃", "phase": "the lithium niobate structure (R3c, on hexagonal axes), whose non-polar parent is R-3c", "condition": "on its own relaxed lattice", "wall": "180° wall on (11-20), the Y wall", "defect": "Ta in place of Nb, neutral", "site": "at (0.5, 0.5, 0.5) of the non-polar parent's rhombohedral cell", "method": "Plane-wave PAW DFT at 0 K, with no applied field and no zero-point energy, in our DFT code, whose builds are named with the runs below. The main method is r²SCAN+rVV10, on whose forces the structures were relaxed. The periodic cell has 220 sites and two walls, and is 28 Å long. Its vectors are held at the clean cell's, midway through a step. The defect repeats every 8.9 Å along the wall, one to 82 Å², and every energy is for that area. One wall was put at 4 places, 2.6 Å apart. At each, the defect began on its own site, wherever the switching had carried that, and its diffusion wasn't searched. Deep in a domain the defect lies 9.0 Å or more from either wall. Each time DFT relaxed it, the learned potential PET-MAD then relaxed 11 shaken copies, and DFT tried the lowest other forms that it found, and those from the wall's other places, if any. A wall's stated distance leaves out any slide or lean of under a fifth of a step. At its lowest place, the host's moves and any empty site count from a clean cell whose wall lies only about there, which can shift them by 0.1 Å or more. A climbing elastic band joins each place to the next. It began on the clean wall's path, and on another too where PET-MAD found a lower one from other orders of the moving rows. The values in r²SCAN, PBEsol, LDA and HSE06 are single points on the main method's structures, stretched to each one's own lattice, which tend to agree better than separate relaxations would. A step has separate humps for Li's and Nb's crossings, and the LDA's higher one can differ from the main method's, so no barrier is given in the LDA, and its energies at the bands' tops may lie under its own tops. Our DFT code's energies are on a shifted 2×2×1 k-mesh, at a cutoff of 540 eV (510 in HSE06). Its search for lower electronic states was on for each of those points, which were closed shells, without spin.", "numerical_checks": "For 55 cases in AlN, GaN and ZnO, a cell of 1.5 or 2 times the area, with longer columns, changed 54 bindings by 0.012 eV on average (7% of their mean size, and 0.15 eV at most, though some under 0.04 eV rose by half or more), and one by 0.22 eV, or 46% (GaN's N vacancy with a charge of +3, which took another form in the wider cell). But the barrier through the defect, less the clean wall's, fell in 46 of the 47 that have one, on average by about 100% of its mean size, and in nine enough to change its sign. For three defects in PbTiO₃, at 2.25 times the area, those two changes were 27% and 87%. For six at HfO₂'s Pbca wall, at twice the area, they were 7% and 104%, and for a charged vacancy the second changed sign. At another of HfO₂'s (010) walls three bindings fell by 8 to 38%, most for a charged vacancy that had held the wall partway through a step. So barriers, and such bindings, hold only for the cell that is named. Other walls of fluorites, and the niobates, hadn't been compared so. In 16 cases VASP's bindings on the same structures differed by 4% on average. Three times as many shaken copies changed none of 15 defects in AlN, HfO₂ and PbTiO₃ by over 1 meV, but shakes can miss a lower form altogether. Only fluorites can have had such starts, and the method says if they did. ", "series": ["The 180° wall on (11-20), the Y wall, in LiNbO₃, on its own relaxed lattice, with a defect at (0.5, 0.5, 0.5) of the non-polar parent's rhombohedral cell, in a supercell of 220 sites, changing the defect"], "lab_check": "No measured barrier or binding energy was found, nor any directly measured wall energy, so those are unchecked. The main method met all three marks on walls' structure, which were set beforehand. Across LiNbO₃'s Y wall Nb's shift changes by 55.5 pm, against an imaged 55 (1% more), and goes from −90% to +90% in 4.8 Å, against 2.6 to 5.2 (arXiv:1807.06525). The Y wall is 11% lower than the X wall, and is the one that real domains favour (as quoted in arXiv:1611.02059).", "frame": "The wall lies in the xy plane, with the domain A above it and B below, and a step moves it upwards, so that B grows. From the non-polar parent, A's cations are shifted against its anions towards +x, and B's towards −x, and at a 90° wall both towards +z as well. A row is a line of atoms along x.", "meanings": "The binding energy is how far the lowest of the wall's places lies below the defect deep in the domain that it prefers. It's about zero or negative for a defect that repels the wall. The highest climb is the largest rise from any place to a later one as the wall passes, where steps beyond those calculated are taken to have the clean barrier.", "binding_energy_eV": {"r²SCAN+rVV10": 0.045, "r²SCAN": 0.046, "PBEsol": 0.036, "LDA": 0.027, "HSE06": 0.05}, "energy_deep_in_B_less_that_deep_in_A_eV": {"r²SCAN+rVV10": 0.0, "r²SCAN": 0.0, "PBEsol": 0.001, "LDA": 0.001, "HSE06": 0.0}, "clean_wall's_barrier_eV": {"r²SCAN+rVV10": 0.212, "r²SCAN": 0.214, "PBEsol": 0.172}, "barrier_of_the_step_through_the_defect_upwards_and_downwards_eV": {"r²SCAN+rVV10": [0.174, 0.174], "r²SCAN": [0.173, 0.172], "PBEsol": [0.141, 0.139], "HSE06": [0.171, 0.169]}, "highest_climb_to_pass_the_defect_upwards_and_downwards_eV": {"r²SCAN+rVV10": [0.257, 0.257], "r²SCAN": [0.26, 0.26], "PBEsol": [0.209, 0.208], "HSE06": [0.27, 0.27]}, "as_the_wall_passes": {"states": ["defect deep in A", "wall 3.9 Å below the defect", "top of band 1", "wall 1.3 Å below the defect", "top of band 2", "wall 1.3 Å above the defect", "top of band 3", "wall 3.8 Å above the defect", "defect deep in B"], "energies_eV": {"r²SCAN+rVV10": [0.0, -0.013, 0.19, -0.045, 0.129, -0.045, 0.19, -0.012, 0.0], "r²SCAN": [0.0, -0.012, 0.19, -0.047, 0.127, -0.045, 0.19, -0.012, 0.0], "PBEsol": [0.0, -0.011, 0.156, -0.036, 0.105, -0.034, 0.157, -0.008, 0.001], "LDA": [0.0, -0.009, 0.134, -0.027, 0.096, -0.026, 0.135, -0.005, 0.001], "HSE06": [0.0, -0.012, 0.194, -0.05, 0.121, -0.048, 0.195, -0.012, 0.0]}}, "in_r²SCAN+rVV10": {"clean_wall_energy_mJ_per_m2": 174, "single_domain": {"lattice_Å": {"a": 5.117, "c": 13.838}, "change_of_polarisation_as_the_wall_passes_by_Berry_phases_µC_per_cm2": 165.4}, "deep_in_A": {"Ta in place of Nb": {"distances_to_the_nearest_counter_ions_Å": [1.89, 1.89, 1.9, 2.1, 2.1, 2.1], "Bader_charge": 3.02}, "furthest_move_of_a_host_atom": "Li, by 0.03 Å"}, "deep_in_B": {"Ta in place of Nb": {"distances_to_the_nearest_counter_ions_Å": [1.89, 1.89, 1.9, 2.09, 2.1, 2.1], "Bader_charge": 3.02}, "furthest_move_of_a_host_atom": "Li, by 0.03 Å"}, "at_the_lowest_of_the_wall's_places": {"Ta in place of Nb": {"distances_to_the_nearest_counter_ions_Å": [1.9, 1.92, 1.96, 2.02, 2.04, 2.08], "Bader_charge": 3.04}, "furthest_move_of_a_host_atom": "Li, by 0.03 Å"}}, "from_the_last_filled_level_to_the_first_empty_one_on_the_k-mesh_deep_in_A_deep_in_B_and_at_the_lowest_place_eV": {"r²SCAN+rVV10": [3.6, 3.6, 3.62], "HSE06": [4.59, 4.59, 4.61], "with_the_walls_and_no_defect": {"r²SCAN+rVV10": 3.61, "HSE06": 4.6}}, "structure_in_r²SCAN+rVV10": {"about": "The atoms within 3.9 Å of the defect at the lowest of the wall's places, in Å from it.", "atoms": ["Ta 0.000 0.000 0.000", "O 0.976 1.496 0.648", "O 0.957 -1.361 0.967", "O 1.064 -0.178 -1.634", "O -1.207 1.265 -1.010", "O -1.351 0.132 1.519", "O -1.311 -1.472 -0.672", "Li -0.607 2.904 -0.006", "Li -3.000 -0.048 0.024", "Li -0.658 -1.512 2.522", "Li 0.466 1.462 -2.596", "Li 1.671 1.499 2.529", "Li 1.638 -3.002 0.028", "Li -1.797 -1.502 -2.627", "O 0.955 -0.194 3.434", "Nb 2.110 -1.522 -2.542", "O 1.065 3.102 -1.600", "O -1.142 0.156 -3.513", "Nb -2.259 1.492 2.530", "Nb 2.341 2.921 -0.053", "Nb 2.353 -1.465 2.517", "Nb -2.269 -2.983 -0.056", "O -1.343 2.974 1.862", "O 3.275 0.020 1.861", "O 1.169 -3.021 -1.926", "O -1.358 -3.184 1.624", "Nb -2.499 1.429 -2.551", "O 3.398 1.585 -0.966"]}, "run_times": ["r²SCAN+rVV10 relaxation of the unit cell in our DFT code, with starts or steps proposed by the learned potential PET-MAD, and its Berry phases (10 atoms): 77 s on 8 vCPUs (AMD EPYC).", "r²SCAN+rVV10 relaxations and elastic bands of a clean wall in our DFT code, with starts or steps proposed by the learned potential PET-MAD (110 atoms): 1,343 s on 8 vCPUs (AMD EPYC).", "r²SCAN+rVV10 single points in our DFT code, with a search for lower electronic states, 3 runs (110 to 220 atoms): 279 to 1,525 s each on 16 vCPUs (AMD EPYC).", "r²SCAN+rVV10 relaxations and elastic bands of the clean wall in the defect's cell, in our DFT code, with starts or steps proposed by the learned potential PET-MAD (220 atoms): 1,283 s on 32 vCPUs (AMD EPYC).", "r²SCAN+rVV10 relaxations of the defect with the wall at one place, in our DFT code, with starts or steps proposed by the learned potential PET-MAD, 6 runs (220 atoms): 252 to 460 s each on 16 vCPUs (AMD EPYC, Intel Xeon).", "r²SCAN+rVV10 relaxations in our DFT code, where the defect's forms at the wall's places differed, from each other's: 7 s on 16 vCPUs (AMD EPYC).", "r²SCAN+rVV10 elastic bands of one step of the wall, in our DFT code, with starts or steps proposed by the learned potential PET-MAD, 3 runs (220 atoms): 1,588 to 1,930 s each on 16 vCPUs (AMD EPYC).", "r²SCAN relaxation of the unit cell in our DFT code, with starts or steps proposed by the learned potential PET-MAD, and its Berry phases (10 atoms): 94 s on 8 vCPUs (AMD EPYC).", "r²SCAN single points in our DFT code, with a search for lower electronic states, 2 runs (220 atoms): 487 to 1,420 s each on 16 vCPUs (AMD EPYC).", "PBEsol relaxation of the unit cell in our DFT code, with starts or steps proposed by the learned potential PET-MAD, and its Berry phases (10 atoms): 50 s on 8 vCPUs (AMD EPYC).", "PBEsol single points in our DFT code, with a search for lower electronic states, 2 runs (220 atoms): 149 to 415 s each on 16 vCPUs (AMD EPYC).", "LDA relaxation of the unit cell in our DFT code, with starts or steps proposed by the learned potential PET-MAD, and its Berry phases (10 atoms): 43 s on 8 vCPUs (AMD EPYC).", "LDA single points in our DFT code, with a search for lower electronic states, 2 runs (220 atoms): 140 to 337 s each on 16 vCPUs (AMD EPYC).", "HSE06 relaxation of the unit cell in our DFT code, with starts or steps proposed by the learned potential PET-MAD (10 atoms): 138 s on 8 vCPUs (AMD EPYC).", "HSE06 single points in our DFT code, with a search for lower electronic states, 2 runs (220 atoms): 99 to 144 s each on one H200."]}